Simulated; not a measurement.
{"formula": "K3SbSe3", "space_group": "P2_13", "property": "effective masses", "method": {"name": "r²SCAN+rVV10 without spin–orbit coupling or phonons, as the bare bands' conductivity masses, averaged over each edge's carriers at 300 K", "program": "The DFT code and BoltzTraP2 26.3.1"}, "notes": ["The distance to the next band is the least at one k-point, among the states within 0.1 eV of the edge.", "Spin–orbit coupling on its heavy atoms can change the masses markedly.", "Coordinates of k are in the reciprocal axes of the conventional cell.", "The remaining notes are on the crystal's structure and ground state.", "The gap in r²SCAN+rVV10 is typically 20 to 30% too narrow, by our tests."], "caution": "Some of these results are doubtful; see the notes after them.", "structure": {"cell": {"a": 9.711}, "sites": [["K", "4a", 0.0751, 0.0751, 0.0751], ["K", "4a", 0.3138, 0.3138, 0.3138], ["K", "4a", 0.8203, 0.8203, 0.8203], ["Sb", "4a", 0.5313, 0.5313, 0.5313], ["Se", "12b", 0.0023, 0.2215, 0.3936]], "relaxed_in": "r²SCAN+rVV10", "starting_structure": "a measured one from the Crystallography Open Database"}, "values": {"electron_mass_mₑ": 4.0, "electron_density_of_states_mass_mₑ": 11, "effective_density_of_conduction_states_at_300_K_per_cm3": 8.6e+20, "conduction_bottom_at": "near k = (0.47, 0.45, 0.45)", "distance_to_the_next_conduction_band_eV": 0.0, "hole_mass_mₑ": 9.6, "hole_density_of_states_mass_mₑ": 15, "effective_density_of_valence_states_at_300_K_per_cm3": 1.5e+21, "valence_top_at": "near k = (0.33, 0, 0)", "distance_to_the_next_valence_band_eV": 0.0}, "ground_state": {"method": "r²SCAN+rVV10", "program": "dft", "energy_above_hull_meV_per_atom": 0, "magnetic_order": "none"}, "notes_on_the_results": {"notes": ["Two bands meet at the conduction bottom, to within 5 meV."], "on_the_method": {"known_error": "We have no test on bands as narrow as its electrons' and holes', whose masses depend strongly on the functional, and whose real carriers often hop as small polarons."}}, "run_times": {"this_property": ["r²SCAN+rVV10 single point with band energies, 7 runs (28 atoms, 3×3×3 k-mesh): from 12 s (bands at 2 k-points) to 3.9 min (bands at 320 k-points) on 16 vCPUs (AMD EPYC), summing to 13 min.", "BoltzTraP2, band interpolation and Boltzmann transport (28 atoms, 16 bands, 270 irreducible k-points): 7 s on 4 vCPUs (AMD EPYC).", "Together these used 3.4 vCPU-hours."]}}